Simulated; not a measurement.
{"material": "amorphous SiO₂/largely crystalline HfO₂ with an oxide layer of 50% P and 50% Y", "family": "dipole layers between amorphous silica and largely crystalline hafnia", "design": {"dopant": "P", "codopant": "Y", "share": 50}, "added_cations_1e14_per_cm2": {"P": 3.63, "Y": 3.63}, "method": "Learned potentials made this structure. NEP89 quenched the two films, and PET-MAD relaxed them, and then, with every mass set to 25 u, melted the middle of the stack at 5000 K, held it at 3200 K for 4.5 ps, cooled it to 1400 K in 9 ps and then to 100 K, and relaxed it. r²SCAN at 500 eV (PAW, Γ point, dipole correction) then relaxed it for up to 12 steps, towards 0.12 eV/Å. Atoms tagged 0 stayed where the potentials put them, and those tagged 2 moved as one body. A threshold shift is the vacuum step of a blank, which is the same stack with a layer of HfO₂, less this stack's. In trials with P alone, no chain of bonds joined the silica to the hafnia in 3 of 16 cells. The shift of such a cell is that of two separate faces with the oxide between them, and not of a bonded gate stack.", "check_against_measurements": "This method missed its check: for six elements, differences between mean shifts were 0.32 V off, where 0.25 was allowed and predicting no change gives 0.44. That supports a large change's direction, and not its size. The other quantities are unchecked. No measured shift was compared for P. Measured with Y alone, in other stacks: −0.14 V for 0.1 nm of its oxide, and −0.22 V for 0.7 nm (Zheng et al., IEEE Transactions on Electron Devices, 2022).", "limits": "There is no silicon channel, gate metal or fixed charge, and the layer was put at the interface by hand. The potentials have no explicit long-range electrostatics. PET-MAD's energies favour large dipoles more than r²SCAN's do, so it probably exaggerates differences between layers. The slab's free faces can set its gap.", "note": "This is one small glass. Its step scatters by about 0.8 V from glass to glass, so only the mean of many is a prediction. A state's shares are as the DFT code divides it among the atoms, and another division would give other shares.", "caution": "Some of these results are doubtful; see the notes after them.", "zero_of_the_shifts": "The blank only adds HfO₂ to HfO₂, which should shift nothing, yet its vacuum step lies 0.26 ± 0.05 V from that of the stack with no layer, for an unknown cause. So the zero of these shifts is unsure by about that much, and those from the blank were mostly more negative than the measured ones.", "threshold_shift_of_all_cells_V": {"mean": -0.352, "standard_error": 0.103, "cells": 126, "mean_from_the_stack_with_no_layer": -0.091}, "r2SCAN": {"vacuum_step_hafnia_less_silica_eV": -1.525, "slab_gap_eV": 3.963, "highest_filled_state_shares": {"O": 0.95, "Si": 0.03, "Hf": 0.0, "P": 0.0, "Y": 0.01}, "lowest_empty_state_shares": {"O": 0.4, "Si": 0.0, "Hf": 0.6, "P": 0.0, "Y": 0.0}, "threshold_shift_V": 0.097, "largest_force_left_eV_per_angstrom": 0.112, "dopants": {"P": {"effective_coordination_number": 3.91, "oxygen_bond_angstrom": 1.546, "share_of_its_oxygens_on_Si": 0.06, "share_of_its_oxygens_on_Hf": 0.44}, "Y": {"effective_coordination_number": 4.96, "oxygen_bond_angstrom": 2.243, "share_of_its_oxygens_on_Si": 0.21, "share_of_its_oxygens_on_Hf": 0.42}}, "Si_O_Si_bridges": 46, "oxygens_on_one_Si": 4, "O_O_bonds": 0}, "structure_from_the_learned_potentials": {"cell_angstrom": [10.5, 10.5, 30.0], "elements": "O Si Si Si O O O Si O O O Si Si O Si O Si Si Si O Si O O Si O O O Si Si O O O O O Si O O Si O O Si O O O O Si O O Si O O O O Si O Si O O O Si Si O O Si O O O O O O O O O O O O O O O Hf O O O Hf O O O Hf O O Hf O Hf O O O O Hf O O O Hf O O Hf O O Hf Hf Hf O O O Hf O Hf O O O O O Hf Hf Hf Hf O O O Hf Hf O O Hf O O O Hf Hf Hf O Hf O O O O P O P O O Y O O O O O Y P P Y O O O O O Y O O", "tags": "001111000001101110010001101001100011101001111100110101001111100011011110122121111112121212212111211222211221211221212212121221111222122211212221111111111111111111111111", "positions_angstrom": [[3.377, 3.662, 6.001], [4.443, 4.417, 6.985], [7.126, 6.531, 9.157], [3.439, 1.521, 13.562], [9.711, 7.935, 12.044], [1.468, 6.623, 12.129], [4.053, 10.207, 8.45], [3.452, 9.07, 7.447], [10.32, 10.194, 5.815], [0.429, 7.787, 7.098], [9.6, 4.135, 7.313], [4.6, 9.224, 12.544], [4.889, 0.243, 9.747], [0.727, 4.237, 5.358], [4.54, 4.292, 12.69], [4.268, 1.723, 10.015], [0.782, 7.972, 11.483], [1.226, 7.245, 8.447], [0.24, 4.218, 8.431], [3.498, 5.373, 13.276], [5.361, 7.169, 6.93], [0.87, 9.965, 8.27], [9.397, 2.346, 5.324], [8.23, 8.093, 11.434], [0.748, 1.166, 10.2], [4.699, 8.564, 6.543], [8.253, 1.88, 10.921], [9.644, 3.925, 5.726], [10.428, 0.563, 8.945], [3.713, 7.877, 12.309], [9.07, 10.377, 9.462], [4.219, 6.012, 6.862], [7.773, 5.666, 7.957], [6.551, 6.678, 5.938], [1.31, 2.218, 11.317], [6.59, 5.544, 10.325], [9.904, 3.767, 9.74], [0.819, 9.331, 6.77], [4.39, 2.839, 13.391], [2.749, 7.837, 8.285], [1.814, 3.294, 6.204], [8.147, 7.553, 9.897], [2.163, 1.707, 12.586], [4.046, 0.094, 13.224], [6.036, 4.922, 12.965], [2.766, 6.83, 13.104], [6.019, 4.172, 6.593], [0.948, 5.666, 8.543], [7.852, 0.373, 10.391], [6.493, 0.467, 9.515], [9.992, 1.498, 7.692], [1.282, 9.224, 12.33], [1.41, 1.772, 5.794], [3.763, 3.261, 9.931], [2.364, 9.515, 6.319], [7.235, 5.285, 6.448], [5.729, 8.697, 13.555], [2.202, 3.258, 10.422], [0.726, 7.842, 9.88], [9.202, 3.21, 11.109], [7.117, 5.418, 11.854], [4.112, 3.984, 8.51], [5.928, 7.349, 8.457], [10.37, 1.303, 6.11], [7.448, 6.952, 12.355], [10.492, 2.861, 12.013], [1.483, 3.366, 7.802], [7.734, 9.648, 11.497], [4.837, 9.722, 10.994], [8.356, 4.384, 11.827], [4.486, 4.118, 11.091], [8.346, 4.826, 5.331], [8.518, 9.259, 20.731], [3.364, 5.379, 22.858], [10.363, 0.128, 22.855], [8.644, 1.494, 20.936], [6.863, 7.906, 22.668], [5.433, 4.11, 20.171], [3.332, 4.422, 18.837], [3.42, 8.094, 20.544], [5.076, 6.822, 20.99], [10.355, 9.83, 19.115], [5.078, 9.349, 20.857], [10.364, 3.905, 24.244], [1.682, 9.248, 20.754], [8.612, 2.611, 24.615], [8.565, 4.074, 20.434], [1.614, 1.242, 23.138], [1.239, 1.403, 20.936], [5.113, 7.864, 24.624], [3.364, 3.904, 24.241], [4.935, 6.822, 16.652], [5.116, 1.241, 23.138], [1.21, 6.036, 17.081], [1.638, 4.016, 20.69], [5.794, 4.209, 17.199], [3.362, 2.652, 22.655], [8.492, 0.185, 19.231], [5.227, 1.594, 21.044], [1.618, 5.051, 24.675], [3.364, 0.126, 22.852], [8.614, 6.497, 23.155], [1.613, 2.611, 24.609], [8.519, 6.765, 20.973], [1.686, 5.585, 19.252], [8.614, 10.308, 24.672], [10.365, 5.381, 22.863], [6.752, 8.044, 20.516], [10.363, 9.161, 24.251], [1.715, 0.24, 19.285], [1.832, 6.672, 21.018], [5.114, 2.61, 24.61], [10.356, 2.656, 22.657], [8.729, 5.727, 19.173], [5.114, 5.05, 24.674], [10.342, 8.342, 20.619], [10.355, 7.908, 22.669], [8.611, 7.865, 24.63], [8.5, 3.51, 17.579], [6.862, 2.654, 22.656], [3.237, 6.927, 18.818], [8.613, 1.244, 23.141], [6.919, 2.868, 20.604], [5.116, 6.493, 23.152], [6.865, 3.903, 24.243], [6.746, 9.553, 19.007], [6.779, 1.636, 18.987], [0.304, 3.003, 16.485], [5.053, 0.266, 19.395], [3.364, 9.159, 24.247], [6.866, 5.379, 22.86], [1.615, 10.306, 24.669], [10.408, 2.922, 20.598], [5.113, 10.306, 24.67], [1.611, 7.865, 24.622], [8.616, 5.052, 24.676], [5.082, 5.539, 18.339], [3.584, 3.193, 20.486], [6.864, 9.159, 24.25], [3.346, 1.582, 19.441], [1.614, 6.494, 23.152], [6.865, 0.126, 22.855], [3.362, 7.904, 22.667], [10.447, 6.814, 19.366], [2.101, 0.689, 17.273], [3.369, 0.58, 16.429], [10.136, 6.713, 15.011], [10.476, 6.839, 16.502], [7.499, 9.009, 15.879], [10.487, 4.28, 18.751], [6.367, 7.456, 15.071], [0.545, 8.302, 16.615], [10.125, 1.927, 18.75], [6.854, 6.514, 18.984], [3.412, 9.542, 18.931], [2.369, 7.441, 14.542], [2.906, 7.74, 16.704], [8.147, 10.402, 15.707], [9.992, 3.14, 17.682], [0.358, 8.716, 14.294], [3.538, 9.66, 15.921], [9.42, 10.239, 14.886], [4.675, 1.009, 17.181], [9.175, 6.468, 17.25], [8.43, 0.454, 17.156], [6.666, 2.297, 16.845], [7.196, 0.966, 15.144], [3.154, 1.529, 15.187]]}, "structure_after_r2SCAN": {"cell_angstrom": [10.5, 10.5, 30.0], "elements": "O Si Si Si O O O Si O O O Si Si O Si O Si Si Si O Si O O Si O O O Si Si O O O O O Si O O Si O O Si O O O O Si O O Si O O O O Si O Si O O O Si Si O O Si O O O O O O O O O O O O O O O Hf O O O Hf O O O Hf O O Hf O Hf O O O O Hf O O O Hf O O Hf O O Hf Hf Hf O O O Hf O Hf O O O O O Hf Hf Hf Hf O O O Hf Hf O O Hf O O O Hf Hf Hf O Hf O O O O P O P O O Y O O O O O Y P P Y O O O O O Y O O", "tags": "001111000001101110010001101001100011101001111100110101001111100011011110122121111112121212212111211222211221211221212212121221111222122211212221111111111111111111111111", "positions_angstrom": [[3.377, 3.662, 6.001], [4.443, 4.417, 6.985], [7.135, 6.545, 9.15], [3.466, 1.56, 13.386], [9.727, 8.062, 11.983], [1.46, 6.609, 11.93], [4.053, 10.207, 8.45], [3.452, 9.07, 7.447], [10.32, 10.194, 5.815], [0.429, 7.787, 7.098], [9.6, 4.135, 7.313], [4.566, 9.212, 12.49], [4.877, 0.268, 9.733], [0.727, 4.237, 5.358], [4.567, 4.312, 12.64], [4.22, 1.73, 10.008], [0.772, 8.001, 11.399], [1.226, 7.245, 8.447], [0.24, 4.218, 8.431], [3.455, 5.343, 13.162], [5.361, 7.169, 6.93], [0.87, 9.965, 8.27], [9.397, 2.346, 5.324], [8.234, 8.142, 11.417], [0.763, 1.224, 10.139], [4.699, 8.564, 6.543], [8.249, 1.908, 10.938], [9.644, 3.925, 5.726], [10.428, 0.563, 8.945], [3.697, 7.858, 12.218], [9.069, 10.404, 9.488], [4.219, 6.012, 6.862], [7.773, 5.666, 7.957], [6.551, 6.678, 5.938], [1.314, 2.295, 11.217], [6.618, 5.565, 10.333], [9.888, 3.781, 9.739], [0.819, 9.331, 6.77], [4.487, 2.838, 13.324], [2.749, 7.837, 8.285], [1.814, 3.294, 6.204], [8.135, 7.586, 9.887], [2.26, 1.705, 12.356], [4.091, 0.113, 13.207], [6.039, 4.992, 12.96], [2.716, 6.795, 12.95], [6.019, 4.172, 6.593], [0.948, 5.666, 8.543], [7.838, 0.409, 10.398], [6.48, 0.517, 9.517], [9.992, 1.498, 7.692], [1.358, 9.256, 12.184], [1.41, 1.772, 5.794], [3.761, 3.278, 9.915], [2.364, 9.515, 6.319], [7.235, 5.285, 6.448], [5.686, 8.641, 13.476], [2.192, 3.369, 10.362], [0.648, 7.886, 9.808], [9.207, 3.227, 11.12], [7.153, 5.452, 11.851], [4.112, 3.984, 8.51], [5.928, 7.349, 8.457], [10.37, 1.303, 6.11], [7.498, 6.978, 12.357], [10.52, 2.88, 11.996], [1.483, 3.366, 7.802], [7.689, 9.678, 11.49], [4.814, 9.734, 10.96], [8.372, 4.401, 11.858], [4.54, 4.112, 11.053], [8.346, 4.826, 5.331], [8.14, 9.244, 20.275], [3.001, 5.384, 22.372], [10.0, 0.133, 22.368], [8.26, 1.487, 20.463], [6.5, 7.912, 22.181], [5.076, 4.098, 19.696], [2.971, 4.333, 18.348], [3.056, 8.059, 20.074], [4.73, 6.803, 20.524], [9.966, 9.827, 18.673], [4.7, 9.322, 20.353], [10.001, 3.91, 23.757], [1.317, 9.216, 20.292], [8.249, 2.617, 24.129], [8.22, 4.066, 19.976], [1.25, 1.247, 22.651], [0.847, 1.39, 20.46], [4.749, 7.869, 24.137], [3.001, 3.909, 23.754], [4.737, 6.854, 16.309], [4.752, 1.246, 22.651], [0.926, 6.023, 16.659], [1.284, 3.99, 20.212], [5.4, 4.122, 16.707], [2.999, 2.658, 22.168], [8.113, 0.175, 18.784], [4.897, 1.584, 20.566], [1.254, 5.057, 24.188], [3.0, 0.131, 22.365], [8.25, 6.502, 22.668], [1.25, 2.616, 24.122], [8.172, 6.759, 20.481], [1.35, 5.542, 18.772], [8.251, 10.313, 24.185], [10.001, 5.386, 22.376], [6.406, 8.005, 20.024], [9.999, 9.166, 23.764], [1.321, 0.209, 18.863], [1.467, 6.654, 20.536], [4.75, 2.615, 24.123], [9.993, 2.662, 22.17], [8.391, 5.684, 18.662], [4.751, 5.056, 24.187], [9.959, 8.31, 20.137], [9.991, 7.913, 22.182], [8.248, 7.87, 24.143], [8.066, 3.583, 17.212], [6.499, 2.66, 22.169], [2.959, 6.82, 18.406], [8.25, 1.25, 22.654], [6.563, 2.85, 20.116], [4.752, 6.498, 22.665], [6.502, 3.909, 23.756], [6.393, 9.51, 18.518], [6.382, 1.609, 18.5], [-0.265, 2.973, 15.952], [4.69, 0.224, 18.91], [3.0, 9.165, 23.76], [6.502, 5.385, 22.373], [1.252, 10.312, 24.182], [10.04, 2.933, 20.123], [4.749, 10.312, 24.183], [1.248, 7.87, 24.135], [8.252, 5.058, 24.189], [4.743, 5.456, 17.888], [3.23, 3.156, 20.012], [6.5, 9.164, 23.763], [2.996, 1.495, 19.057], [1.25, 6.499, 22.665], [6.501, 0.132, 22.368], [2.998, 7.91, 22.18], [10.095, 6.768, 18.899], [1.669, 0.952, 16.947], [2.867, 0.664, 16.063], [9.99, 6.973, 14.608], [10.239, 6.908, 16.112], [7.447, 8.988, 15.59], [10.145, 4.255, 18.248], [6.391, 7.329, 14.886], [0.326, 8.33, 16.436], [9.698, 1.939, 18.293], [6.523, 6.445, 18.508], [3.012, 9.461, 18.392], [2.242, 7.383, 14.357], [2.723, 7.808, 16.424], [7.935, 10.419, 15.301], [9.553, 3.136, 17.22], [0.448, 9.01, 14.175], [2.638, 9.794, 15.42], [9.247, 10.345, 14.538], [4.272, 0.793, 16.749], [8.878, 6.457, 16.733], [8.104, 0.576, 16.728], [6.324, 2.238, 16.345], [6.901, 0.865, 14.676], [2.879, 1.715, 14.912]]}, "notes_on_the_results": {"known_limit": "The melt's height was fixed by an assumed volume for each oxide, mostly near its crystal's, so the added thickness largely repeats that input, and says little about which volumes suit a glass. Also, the blank's own HfO₂ opens about two Si–O–Si bridges a cell, and leaves about four more oxygens on one Si, so a gain in bridges against the blank needn't mean that a layer makes any. "}, "run_times": ["melt and quench of 2 cells with the learned potential PET-MAD, 64 runs (168 atoms): 2,067 to 4,628 s each on 4 vCPUs (AMD EPYC, Intel Xeon).", "r²SCAN relaxation, 128 runs (168 atoms): 126 to 1,154 s each on 16 vCPUs (AMD EPYC, Intel Xeon).", "HSE06 single point, 4 runs (168 atoms): 426 to 1,003 s each on 16 vCPUs (AMD EPYC, Intel Xeon)."]}